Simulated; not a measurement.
{"formula": "AuSn4", "space_group": "Ccce", "property": "relaxed structure and ground state", "method": {"name": "rVV10", "program": "VASP 6.6.1", "in_general": "The crystal is relaxed with density functional theory in VASP, a plane-wave PAW code, using rVV10, a nonlocal van der Waals functional, with spin. DFT starts from a learned potential's guess (PET-MAD or PET-OMat) where that lies near the starting structure, and from the starting structure too where the guess goes far. A few collinear magnetic orders are tried wherever a moment survives, and the relaxation keeps the starting symmetry unless such an order lowers it. All this is at 0 K, for perfectly ordered crystals, without zero-point energy, spin–orbit coupling or a Hubbard U. VASP gives the energies, forces and stresses, and our own optimiser moves the atoms and the cell, with the stress corrected for the finite cutoff."}, "values": {"volume_Å3_per_atom": 27.24, "density_g_per_cm3": 8.19, "formation_energy_eV_per_atom": -0.067, "band_gap_eV": 0.0, "magnetic_order": "none"}, "structure": {"origin_choice": 2, "cell": {"a": 6.649, "b": 12.219, "c": 6.706}, "sites": [["Au", "4a", 0, 0.25, 0.25], ["Sn", "16i", 0.1631, 0.1184, 0.5809]], "relaxed_in": "rVV10", "starting_structure": "a calculated one from the Materials Project", "before_relaxation": {"space_group": "Ccce", "origin_choice": 2, "cell": {"a": 6.494, "b": 11.966, "c": 6.567}, "sites": [["Au", "4a", 0, 0.25, 0.25], ["Sn", "16i", 0.1645, 0.119, 0.5827]]}}, "measured": ["Measured at an unlisted temperature, in space group Aea2: a = 6.512 Å, b = 6.516 Å and c = 11.707 Å (Journal of the Less Common Metals, 1984; COD 1510307). The relaxed volume is 9.7% larger. The relaxed crystal is more symmetric than the measured one: its cell's shape differs by strains of up to 1.2%, and its atoms are displaced by up to 0.09 Å."], "notes_on_the_results": {"notes": ["Relaxed AuSn₄: space group Ccce, 10 atoms in the primitive cell, 27.24 Å³ per atom, 8.19 g/cm³", "Neighbours: Au has 8 Sn (4 at 2.95 and 4 at 2.98 Å) [square antiprism]. Sn has 2 Au at 2.95 and 2.98 Å and 7 Sn at 3.12 to 3.59 Å.", "Formation energy: −0.067 eV per atom, from fcc Au (space group Fm-3m) and grey Sn (space group Fd-3m).", "Magnetism: no moments survive from a start with parallel spins.", "Band gap (rVV10): none, so it is a metal. The density of states at the Fermi level, averaged over about 0.1 eV, is 0.47 per eV per atom."]}, "run_times": {"this_calculation": ["The learned potential PET-MAD, first guess at the structure, which DFT may not use (10 atoms): 12 s on 4 vCPUs (AMD EPYC).", "VASP, rVV10 single point, 2 runs (10 atoms): 42 s (3×3×3 k-mesh, spin-polarised, light settings) and 2.4 min (180 k-points) on 16 vCPUs (AMD EPYC).", "The learned potential PET-OMat, finite-difference Hessian to precondition DFT's relaxation (10 atoms): 15 s on 4 vCPUs (AMD EPYC).", "VASP, rVV10 relaxation (10 atoms, 96 k-points, 5 steps): 5.2 min on 16 vCPUs (AMD EPYC).", "VASP, rVV10 single point with band energies (10 atoms, 180 k-points, bands at 100 k-points): 6.6 min on 16 vCPUs (AMD EPYC).", "Together these used 4.0 vCPU-hours."]}}